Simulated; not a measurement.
{"formula": "Fr2NaFeF6", "space_group": "Fm-3m", "property": "relaxed structure and formation energy", "method": {"name": "r²SCAN+U (U = 2.5 eV on Fe)", "program": "dft", "known_error": "On oxides and halides with a U in our tests, it missed measured formation enthalpies by 0.03 eV per atom and volumes by 1% on average."}, "notes": ["DFT took every step of the relaxation. No distortion of lower symmetry was looked for, except any that an order of spins or orbitals brings, so the crystal may be unstable against one.", "The values with spin–orbit coupling rest on a further run, with no atom moved and the spins started along c. All the others leave it out.", "The hull is built from a list of measured and predicted phases of these elements, in the same method. Most of those were relaxed by a learned potential and then loosely by DFT, which in a few left the potential's cell as it was.", "The energies of the metals with a U, and of O₂, F₂ and Cl₂, each have a shift that is fitted to measured formation enthalpies.", "In our tests on fluorides of Cr and Co, the method favoured the metal's higher valence by about 0.2 eV per metal atom, which bears on the energy above the hull.", "The formation energy is relative to bcc Fr (a calculated form, as the solid has never been made), bcc Na, Fe's fitted energy and F₂'s fitted energy.", "Nearly all the compounds of Fr from which the hull is built are copies of like elements' compounds, so a missing competing phase is likelier than usual.", "Francium has no stable isotope, so this crystal is radioactive.", "Its gap is called direct or indirect in the zone of the magnetic cell, which is twice as large as the crystal's primitive cell and folds its bands.", "In our tests on five chlorides and bromides, the gap in r²SCAN with a U was up to 1.5 eV too narrow. We have tested no fluoride, whose gap may be several eV too narrow.", "r²SCAN+U can choose the wrong magnetic order, or give one to a crystal that really has none."], "caution": "Some of these results are doubtful; see the notes after them.", "structure": {"cell": {"a": 8.871}, "sites": [["Fr", "8c", 0.25, 0.25, 0.25], ["Na", "4a", 0, 0, 0], ["Fe", "4b", 0.5, 0.5, 0.5], ["F", "24e", 0.2783, 0, 0]], "relaxed_in": "r²SCAN+U (U = 2.5 eV on Fe)", "before_relaxation": {"source": "a guess, made by putting other elements into another crystal's structure, with its cell estimated from like compounds, by learned potentials and a fit to DFT's volumes", "space_group": "Fm-3m", "cell": {"a": 8.803}, "sites": [["Fr", "8c", 0.25, 0.25, 0.25], ["Na", "4a", 0, 0, 0], ["Fe", "4b", 0.5, 0.5, 0.5], ["F", "24e", 0.2741, 0, 0]]}}, "values": {"formation_energy_eV_per_atom": -2.903, "energy_above_hull_meV_per_atom": 14, "band_gap_eV": 4.0, "gap_is_direct": true, "least_direct_gap_eV": 4.0, "density_g_per_cm3": 6.08, "volume_Å3_per_atom": 17.45, "magnetic_order": "antiferromagnetic", "kind_of_order_is_decided_in_this_method": false, "net_moment_μB_per_formula_unit": 0.0, "formation_energy_with_spin_orbit_eV_per_atom": -2.903, "band_gap_with_spin_orbit_eV": 3.98, "dimensions_of_bonding": 3, "is_polar": false, "nearest_neighbours_Å": {"Fe–F": 1.97, "Na–F": 2.47, "Fr–F": 3.15}, "neighbours": {"Fr": "12 F at 3.15 Å [FrF₁₂ cuboctahedron]", "Na": "6 F at 2.47 Å [NaF₆ octahedron]", "Fe": "6 F at 1.97 Å [FeF₆ octahedron]", "F": "1 Fe at 1.97 Å, 1 Na at 2.47 Å and 4 Fr at 3.15 Å"}, "shortest_distances_of_other_pairs_Å": {"Fr–Na": 3.84, "Fr–Fe": 3.84}, "lowest_mixture_of_other_formulas": [{"formula": "Fr2FeF5", "space_group": "Pnma", "share_of_atoms": 0.8, "formation_energy_eV_per_atom": -2.865, "structure_is_by_analogy": true}, {"formula": "NaF", "space_group": "Fm-3m", "share_of_atoms": 0.2, "formation_energy_eV_per_atom": -2.962, "structure_is_from": "the Materials Project"}], "energy_above_that_mixture_meV_per_atom": -19}, "notes_on_the_results": {"notes": ["The lowest orders that were compared lie within 1 meV per magnetic atom of each other, so in this method the crystal would order only below about 10 K, if at all, unless other pairs of spins couple more strongly.", "Through its 6 F, Na shares corners with 6 Fe. Through its 6 F, Fe shares corners with 6 Na. That count leaves out Fr.", "The crystal lies 14 meV per atom above another structure of this formula, one built by analogy with a form of Cs₂NaFeF₆, in space group R-3m. That structure has a formation energy of −2.917 eV per atom and 17.9 Å³ per atom, and is listed with 20 atoms in its primitive cell. On its own mesh of k-points, that structure's gap is 3.8 eV in r²SCAN+U (a full calculation may find another magnetic order, and a gap that differs by about 1 eV).", "The relaxed crystal is itself among the listed phases, one built by analogy with a form of Cs₂NaFeF₆.", "The magnetic order is undecided, since the lowest states are too close to rank with confidence.", "Occupations of the d shells' natural orbitals, out of 1 for each spin, with U = 2.5 eV on Fe: Fe, majority 1.00 × 3, 0.99 × 2 and minority 0.20 × 2, 0.08 × 3."]}, "run_times": {"relaxation_and_ground_state": ["r²SCAN+U single point, 7 runs: from 6 s (10 atoms, 4×4×4 k-mesh, light settings) to 26 s (10 atoms, 6×6×6 k-mesh, spin-polarised) on 4 vCPUs (Intel Xeon), summing to 2.0 min.", "r²SCAN+U single point (20 atoms, 108 k-points, spin-polarised): 24 s on 16 vCPUs (Intel Xeon).", "r²SCAN+U relaxation (10 atoms, 4×4×4 k-mesh, spin-polarised, 5 steps): 48 s on 4 vCPUs (Intel Xeon).", "r²SCAN+U single point with band energies, 2 runs (20 atoms, 108 k-points, spin-polarised): 33 s (bands at 12 k-points) and 52 s (bands at 43 k-points) on 16 vCPUs (Intel Xeon).", "r²SCAN+U single point with band energies (20 atoms, 36 k-points, bands at 10 k-points, spin-polarised): 54 s on 4 vCPUs (Intel Xeon).", "r²SCAN+U+SOC single point with band energies (20 atoms, 36 k-points, bands at 10 k-points): 2.9 min on 16 vCPUs (Intel Xeon).", "Together these used 91 vCPU-minutes."]}}